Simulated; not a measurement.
{"formula": "SrCaPt2", "space_group": "P-6m2", "property": "orbital make-up of the electronic states", "method": {"name": "r²SCAN, with Löwdin's projections of the states", "program": "our DFT code", "known_error": "In our tests on 61 crystals, our DFT code and VASP agreed within 0.05 eV on a centre and 1 point on a share nine times in ten, but another choice of orbitals often changes a share by 10 to 60% of itself, and typically moves a centre by 0.1 eV, or by 0.3 for an early metal's d and 0.7 for a metal's p."}, "notes": ["Our DFT code projects the states on free atoms' orbitals, made orthogonal by Löwdin's method, and our own script averages over energy, so counts and shares are approximate.", "A shell's centre is the mean energy of the middle 80% of its filled states, over all its element's atoms, and its marks are the means around their 10% and 90% points. Its count includes its share of the bonds, so a formally empty shell has one too.", "Energies are from the Fermi level, and states are counted down to −12 eV. A shell may have gaps between its marks, so its centre is a mean and needn't be a level. Weight in a distant band can pull a mark far out, and the centre too.", "Densities of states are of both spins, and are converged to about 5%, except beside narrow peaks and in dips. Those at the Fermi level are averaged over about 0.1 eV, so beside a steep edge they take in its tail.", "The empty d shells of Sr and Ca are projected on for the shares, and not for the counts.", "The d shells of Sr and Ca are wide enough to take in part of the neighbours' states, so their weight at the Fermi level can be too high.", "These states are calculated without spin–orbit coupling, which would split Pt 5d."], "caution": "Some of these results are doubtful; see the notes after them.", "structure": {"cell": {"a": 4.698, "c": 5.411}, "sites": [["Sr", "1a", 0, 0, 0], ["Ca", "1d", "1/3", "2/3", 0.5], ["Pt", "2i", "2/3", "1/3", 0.2536]], "relaxed_in": "r²SCAN", "starting_structure": "a calculated one from the Open Quantum Materials Database"}, "values": {"filled_shells": {"Pt 5d": {"electrons_per_atom": 9.4, "centre_eV": -2.8, "lower_mark_eV": -3.9, "upper_mark_eV": -1.5}}, "states_at_the_fermi_level_per_eV_per_atom": 0.31, "mean_states_per_eV_per_atom_in_ranges_from_the_fermi_level": {"−1.5 to 0 eV": 0.48, "−0.3 to 0 eV": 0.27, "0 to 0.3 eV": 0.34, "0 to 1.5 eV": 0.4}, "shares_at_the_fermi_level_percent": {"Sr 4d": 24, "Pt 5d": 18, "Ca 3d": 16, "the rest": 42}, "states_at_the_fermi_level_per_eV_per_atom_of_its_element": {"Sr 4d": 0.3, "Ca 3d": 0.19, "Pt 5d": 0.11}}, "ground_state": {"method": "r²SCAN", "program": "our DFT code", "energy_above_hull_meV_per_atom": 24, "magnetic_order": "none"}, "notes_on_the_results": {"notes": ["Within 1.5 eV of the Fermi level the density of states, per eV and atom and averaged over about 0.1 eV, is highest (0.96) at −1.00 eV. Within 1.5 eV of the Fermi level it is lowest (0.25) at −0.75 eV.", "The rest of the states lies in shells that aren't named, such as most elements' outer s, or in no orbital, as between the atoms. At the Fermi level it is so large that the named shells are a poor description. Most metals' empty p shells aren't projected on, so their neighbours' counts and shares take in part of that weight."]}, "run_times": {"this_property": ["Our DFT code, r²SCAN single point with density of states, 2 runs (4 atoms, 567 k-points, 3,072-point k-mesh for the density of states): 26 to 30 s each on 4 vCPUs (AMD EPYC).", "Of these, the runs added for the analysis of the shells (methods run: r²SCAN) used 2.0 vCPU-minutes.", "Of these, the runs added for the analysis of the Fermi level (methods run: r²SCAN) used 1.7 vCPU-minutes.", "A calculation may also rest on runs that weren't added for it."]}}